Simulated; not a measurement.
{"formula": "CoI2", "space_group": "P-3m1", "property": "dielectric response", "method": {"name": "r²SCAN+U+rVV10 (U = 2.3 eV on Co) finite displacements for the vibrations and the Born charges, by forces and Berry phases, and PBEsol+U (U = 3.32 eV on Co) perturbation theory for the electronic permittivity, at 0 K, in its magnetic order", "program": "dft", "known_error": "In our tests on magnetic insulators, nearly all with a U, PBEsol's electronic permittivity on its own structures was typically 17% above the measured one (17 crystals, whose mean errors ran from 5 to 40%), and in CrN, where it stood in as it does here, both permittivities were about 35% above those of one measured film, but no tested crystal was made of layers or chains."}, "notes": ["The indices and the reflectance, at normal incidence, hold well below the gap and above the vibrations, and the polarisability is by Clausius and Mossotti's relation. A single permittivity is a mean over directions, and the single index and the reflectance follow from the mean electronic permittivity. The principal indices are listed lowest first, and the birefringence is their spread.", "Tensors have x along a and y in the plane of a and b, and a Born tensor is that of the atom at its site's listed position, with a row for each direction of the field.", "The listed frequencies are harmonic, at Γ and transverse, with each degenerate set given once. Stability away from Γ wasn't calculated.", "The values leave out spin–orbit coupling.", "The remaining notes are on the crystal's structure and ground state.", "In our tests on five chlorides and bromides, the gap in r²SCAN with a U was up to 1.5 eV too narrow.", "With spin–orbit coupling a gap in r²SCAN+U+rVV10 is usually too narrow, so it needn't be nearer the real one than the gap without.", "r²SCAN+U+rVV10 can choose the wrong magnetic order, or give one to a crystal that really has none."], "caution": "Some of these results are doubtful; see the notes after them.", "values": {"static_permittivity": 8.62, "electronic_permittivity": 6.3, "ionic_permittivity": 2.32, "refractive_index": 2.51, "principal_refractive_indices": [2.304, 2.607, 2.607], "birefringence": 0.303, "reflectance_below_the_gap": 0.185, "electronic_polarisability_Å3_per_formula_unit": 14.3, "static_permittivity_tensor": [[9.94, 0, 0], [0, 9.94, 0], [0, 0, 5.97]], "electronic_permittivity_tensor": [[6.8, 0, 0], [0, 6.8, 0], [0, 0, 5.31]], "born_charges_e": [{"site": "Co", "mean": 2.04, "tensor": [[2.42, 0, 0], [0, 2.42, 0], [0, 0, 1.29]]}, {"site": "I", "mean": -1.02, "tensor": [[-1.21, 0, 0], [0, -1.21, 0], [0, 0, -0.65]]}], "infrared_active_frequencies_cm-1": [143, 166], "permittivity_that_each_adds": [2.1, 0.22], "other_optical_frequencies_cm-1": [70, 121], "highest_polar_longitudinal_frequency_cm-1": 176}, "structure": {"cell": {"a": 4.039, "c": 6.642}, "sites": [["Co", "1a", 0, 0, 0], ["I", "2d", "1/3", "2/3", 0.2357]], "relaxed_in": "r²SCAN+U+rVV10 (U = 2.3 eV on Co)", "starting_structure": "a calculated one from the Materials Project"}, "ground_state": {"method": "r²SCAN+U+rVV10", "program": "dft", "energy_above_hull_meV_per_atom": 0, "magnetic_order": "antiferromagnetic"}, "notes_on_the_results": {"notes": ["Those differ slightly, which adds to the error of any difference between the runs, and can by itself fail a check.", "Perturbation theory here doesn't take r²SCAN with spin, so the electronic permittivity is PBEsol+U's, on the same structure. HSE06 gave no electronic permittivity. The response to a field didn't converge with the k-points of our usual mesh, and no finer one was run. So PBEsol stood in for HSE06, with a U of 3.32 eV on Co. In our tests PBEsol+U's value was 8 to 34% above HSE06's in seven magnets, and 81% in one with a narrow gap, so it doesn't compare well with another crystal's in HSE06.", "Of the 2.32 that the ions add to the mean permittivity, 2.10 comes from the vibration at 143 cm⁻¹ (kinetic energy 81% Co and 19% I) and 0.22 from that at 166 cm⁻¹ (81% Co and 19% I). The polar vibrations' mean frequency, weighted by what each adds and taken over inverse squares, is 145 cm⁻¹.", "The lowest optical vibration's kinetic energy is 100% I, and the highest one's 81% Co and 19% I.", "The structure's symmetry forbids piezoelectricity.", "For comparison, the crystal was relaxed again and calculated wholly in PBEsol, with a U of 3.32 eV on Co, without dispersion forces. Its volume there is 2.5% smaller. Its gap on the k-mesh is then 1.33 eV. That gives a mean electronic permittivity of 6.34 and a static one of 8.16, with the lowest vibration at 72 cm⁻¹. That relaxation, and any run in PBEsol with phonons or Berry phases, count in this record's times, but not in its values.", "A separate calculation in HSE06, on the structure that is given, and free to go on to a finer k-mesh, gave a mean electronic permittivity of 5.08."]}, "run_times": {"this_property": ["r²SCAN+U+rVV10 finite-difference Γ-point phonons with their ground state (6 atoms, 98 k-points, spin-polarised): 47 s on 16 vCPUs (AMD EPYC).", "r²SCAN+U+rVV10 single point with Berry-phase polarisation, 4 runs (6 atoms, 147 k-points, spin-polarised): 11 to 38 s each on 4 vCPUs (AMD EPYC), summing to 2.1 min.", "HSE06 single point (6 atoms, 36 k-points, spin-polarised): 64 s on 16 vCPUs (AMD EPYC).", "HSE06 DFPT permittivity and Born charges with their ground state (6 atoms, 36 k-points, spin-polarised): 6.2 min on 32 vCPUs (Intel Xeon).", "PBEsol+U single point, 7 runs (6 atoms, spin-polarised): from 4 s (36 k-points, light settings) to 8 s (72 k-points) on 4 vCPUs (AMD EPYC), summing to 41 s.", "PBEsol+U search for the lowest filling of the orbitals, 3 runs (6 atoms, 36 k-points, spin-polarised, light settings): 3 to 13 s each on 4 vCPUs (AMD EPYC), summing to 21 s.", "PBEsol+U single point with band energies, 7 runs (6 atoms, 225 k-points, spin-polarised): from 8 s (bands at 21 k-points) to 19 s (bands at 37 k-points) on 4 vCPUs (AMD EPYC), summing to 97 s.", "PBEsol+U DFPT permittivity and Born charges with their ground state (6 atoms, 36 k-points, spin-polarised): 46 s on 4 vCPUs (AMD EPYC).", "PBEsol+U DFPT permittivity and Born charges with their ground state (6 atoms, 144 k-points, further k-points of its own for the field's response, spin-polarised): 34 s on 16 vCPUs (AMD EPYC).", "PBEsol+U relaxation, 2 runs (6 atoms, spin-polarised): 15 s (72 k-points, 7 steps) and 17 s (225 k-points, 4 steps) on 4 vCPUs (AMD EPYC).", "PBEsol+U DFPT Γ-point phonons, permittivity and Born charges with their ground state (6 atoms, 144 k-points, 1,280-point k-mesh for the field's response in a reduced basis, 1,800-point k-mesh for the sum of the electric susceptibility, spin-polarised): 23 min on 32 vCPUs (AMD EPYC).", "Together these used 17 vCPU-hours."]}}